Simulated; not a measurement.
{"material": "Zn(0001) on Ta-ended Ta₂N(0001) (ε-Fe₂N structure)", "family": "metal films on conducting carbides and nitrides", "design": {"metal": "Zn(0001)", "substrate": "Ta2N(0001):Ta"}, "interface": "Zn(0001) on Ta-ended Ta₂N(0001) (ε-Fe₂N structure)", "metal_structure": "hcp", "model": "A clean film on a clean face, at 0 K. It is strained to a common cell with at least six of its atoms to a layer, and never to a smaller one or a multiple of that, even where the two lattices match, so it usually meets the face at many different sites. The work of adhesion is the work to part them, or twice the metal's surface energy if that is less. The contact angle follows from it by the Young–Dupré equation.", "method": "r²SCAN+rVV10 with PAW at 450 eV, in the DFT code. The learned potential PET-MAD searched for the face's reconstruction and the film's placing, and DFT relaxed the lowest that it found, with the ceramic's lower half held and the film's outer layers rigid. There is no dipole correction. Each material's crystal and surface energy, and an insulator's band edges, were calculated once beforehand, and aren't among this design's timed runs.", "check_against_measurements": {"summary": "The work of adhesion was compared with published wetting, mostly read at second hand (Samsonov 1980, Xiao 1996, Nicholas 1998, Frage 2002, and others). Nearly all is of liquid drops, whose works were divided by 0.78, the median ratio of the liquids' measured tensions to the calculated surface energies. Only six pairs on these crystals were scored, too few for a verdict. Changes between Ag, Cu, Co and Ni on TiN were 0.89 J/m² off, against 1.68 for predicting none. The one change of substrate was 2.7 J/m² off, against a single doubtful angle for Co on ZrN, so the least change is supported only for a change of metal. On TiN and TiC, Ag, Cu, Co and Sn came out 0.5 to 1.2 J/m² too high. Pairs that reacted in the laboratory or were disputed were left out, though some are allowed here, such as Co on TiC. The angle was not scored, and the height is unchecked. Those six are all on the rock salt structure. Two that were found later, Cu on Mo₂C and Ag on Ti₂SnC, were missed by 0.1 and 0.2 J/m². The second was calculated to wet fully, so its value is just twice silver's surface energy. The other structures are unchecked, as are films of Sb, Bi and compounds.", "properties": {"work of adhesion": {"bar": "missed, with an error in a change of 1.30 J/m² where at most 0.45 was allowed, on 4 independent changes where 8 were needed", "least_change_taken_as_resolved": "1.5 J/m²"}}}, "known_limit": "The work to part is the strained film's, while the metal's surface energy is the unstrained one. The contact angle, the cap on the work of adhesion and any interface energy therefore mix the two, and may be biased where the strain changes the film's area by over 5%, as it does in this cell. The size of that bias wasn't calculated.", "warnings": ["This face's ending names its highest atoms, or an ionic crystal's highest cation, which needn't make up its whole outer plane."], "work_of_adhesion_J_per_m2": 1.15, "work_to_part_J_per_m2": 3.3, "work_to_part_before_sides_relax_J_per_m2": 4.07, "work_to_part_by_PET_MAD_J_per_m2": 3.15, "given_back_as_sides_relax_J_per_m2": {"film": 0.61, "ceramic": 0.16}, "contact_angle_degrees": 0, "metal_surface_energy_J_per_m2": 0.58, "ceramic_surface_energy_mean_of_both_faces_J_per_m2": 3.24, "first_layer_above_highest_ceramic_atom_angstrom": 1.97, "first_layer_to_nearest_ceramic_atom": {"Zn–Ta": {"least_angstrom": 2.71, "mean_angstrom": 2.75, "film_atoms": 13, "film_atoms_near_the_least": 13, "near_means_within_angstrom": 0.35}, "Zn–N": {"least_angstrom": 3.48, "mean_angstrom": 4.04, "film_atoms": 13, "film_atoms_near_the_least": 5, "near_means_within_angstrom": 0.35}}, "in_the_top_angstrom_of_a_cell_of_the_bare_face": "3 Ta", "area_angstrom2": 72.4, "film_principal_strains": [-0.0312, -0.0312], "angle_as_laid_between_film_shortest_in_plane_bond_and_face_shortest_repeat_degrees": 16.1, "k_mesh": [3, 3, 1], "crystals": ["Ta₂N is indexed in P-31m, with a = 5.279 Å, c = 4.921 Å, as DFT relaxed it. It started from the Materials Project's entry mp-1079438, which PET-MAD relaxed first."], "structure_relaxed_by_PET_MAD": {"cell_angstrom": [[-7.918, 4.572, 0.0], [-7.918, -4.572, 0.0], [0.0, 0.0, 29.272]], "elements": ["Ta", "Ta", "Ta", "Ta", "Ta", "Ta", "Ta", "Ta", "Ta", "N", "N", "N", "Ta", "Ta", "Ta", "Ta", "Ta", "Ta", "Ta", "Ta", "Ta", "N", "N", "N", "N", "N", "N", "Ta", "Ta", "Ta", "Ta", "Ta", "Ta", "Ta", "Ta", "Ta", "N", "N", "N", "Ta", "Ta", "Ta", "Ta", "Ta", "Ta", "Ta", "Ta", "Ta", "N", "N", "N", "N", "N", "N", "Zn", "Zn", "Zn", "Zn", "Zn", "Zn", "Zn", "Zn", "Zn", "Zn", "Zn", "Zn", "Zn", "Zn", "Zn", "Zn", "Zn", "Zn", "Zn", "Zn", "Zn", "Zn", "Zn", "Zn", "Zn", "Zn", "Zn", "Zn", "Zn", "Zn", "Zn", "Zn", "Zn", "Zn", "Zn", "Zn", "Zn", "Zn", "Zn", "Zn", "Zn", "Zn", "Zn", "Zn", "Zn", "Zn", "Zn", "Zn", "Zn", "Zn", "Zn", "Zn"], "positions_angstrom": [[-8.804, -2.98, 13.617], [-11.457, 1.586, 13.713], [-6.128, 1.491, 14.234], [-6.152, -1.586, 13.843], [-8.803, 3.035, 13.828], [-11.414, -1.511, 13.825], [-8.79, 0.037, 13.795], [-3.451, -0.05, 13.798], [-14.012, -0.002, 13.781], [-5.3, 0.045, 12.679], [-15.809, -0.032, 12.566], [-10.557, 0.012, 12.551], [-9.691, -1.5, 11.333], [-4.418, -1.494, 11.374], [-7.041, 3.05, 11.341], [-7.04, -3.068, 11.316], [-9.673, 1.517, 11.337], [-4.429, 1.533, 11.443], [-7.025, 0.025, 11.449], [-1.744, -0.013, 11.33], [-12.31, -0.005, 11.346], [-7.904, -1.499, 10.12], [-2.656, -1.523, 10.108], [-5.272, 3.037, 10.105], [-2.666, 1.521, 10.123], [-5.267, -3.035, 10.107], [-7.908, 1.51, 10.107], [-8.798, -3.048, 8.859], [-11.437, 1.523, 8.859], [-6.158, 1.523, 8.859], [-6.158, -1.523, 8.859], [-8.798, 3.049, 8.859], [-11.437, -1.523, 8.859], [-8.799, -0.0, 8.859], [-3.52, 0.0, 8.859], [-14.078, 0.0, 8.859], [-5.279, -0.0, 7.675], [-7.918, 4.571, 7.675], [-10.558, -0.0, 7.675], [-9.654, -1.565, 6.427], [-4.375, -1.565, 6.427], [-7.015, 3.007, 6.427], [-7.015, -3.008, 6.427], [-9.655, 1.564, 6.427], [-4.376, 1.564, 6.427], [-7.084, -0.0, 6.427], [-1.805, -0.0, 6.427], [-12.363, -0.0, 6.427], [-7.918, -1.524, 5.5], [-10.557, 3.048, 5.5], [-13.197, -1.524, 5.5], [-2.639, 1.524, 5.5], [-13.197, 1.524, 5.5], [-7.918, 1.524, 5.5], [-8.542, 1.546, 16.187], [-10.69, 2.794, 16.034], [-12.878, 1.468, 16.029], [-15.19, -0.982, 16.074], [-12.874, 3.948, 16.156], [-15.257, 1.515, 15.901], [-17.384, 0.263, 15.897], [-15.282, 4.022, 16.098], [-17.446, 2.782, 15.923], [-19.576, 1.447, 16.081], [-18.583, 4.866, 16.008], [-20.704, 3.574, 16.185], [-14.042, 6.077, 17.094], [-16.16, -0.85, 19.006], [-10.683, 4.366, 18.242], [-12.469, 2.556, 18.622], [-14.262, 0.738, 18.247], [-13.007, 4.98, 19.105], [-14.931, 3.171, 19.026], [-16.704, 1.52, 18.19], [-15.55, 5.725, 19.082], [-17.254, 4.027, 18.25], [-19.037, 2.232, 18.982], [-10.004, 1.903, 18.608], [-11.806, 0.104, 18.652], [-21.562, 2.985, 19.096], [-8.586, 2.214, 21.402], [-11.023, 2.918, 21.402], [-12.85, 1.159, 21.402], [-14.678, -0.599, 21.402], [-13.459, 3.621, 21.402], [-15.287, 1.863, 21.402], [-17.114, 0.104, 21.402], [-15.896, 4.324, 21.402], [-17.723, 2.566, 21.402], [-19.55, 0.808, 21.402], [-18.332, 5.028, 21.402], [-20.16, 3.269, 21.402], [-14.068, 6.083, 21.402], [-16.099, -0.951, 23.772], [-10.617, 4.324, 23.772], [-12.444, 2.566, 23.772], [-14.271, 0.808, 23.772], [-13.053, 5.028, 23.772], [-14.881, 3.269, 23.772], [-16.708, 1.511, 23.772], [-15.49, 5.731, 23.772], [-17.317, 3.972, 23.772], [-19.144, 2.214, 23.772], [-10.008, 1.862, 23.772], [-11.835, 0.104, 23.772], [-21.581, 2.918, 23.772]]}, "structure_relaxed_by_DFT": {"cell_angstrom": [[-7.918, 4.572, 0.0], [-7.918, -4.572, 0.0], [0.0, 0.0, 29.272]], "elements": ["Ta", "Ta", "Ta", "Ta", "Ta", "Ta", "Ta", "Ta", "Ta", "N", "N", "N", "Ta", "Ta", "Ta", "Ta", "Ta", "Ta", "Ta", "Ta", "Ta", "N", "N", "N", "N", "N", "N", "Ta", "Ta", "Ta", "Ta", "Ta", "Ta", "Ta", "Ta", "Ta", "N", "N", "N", "Ta", "Ta", "Ta", "Ta", "Ta", "Ta", "Ta", "Ta", "Ta", "N", "N", "N", "N", "N", "N", "Zn", "Zn", "Zn", "Zn", "Zn", "Zn", "Zn", "Zn", "Zn", "Zn", "Zn", "Zn", "Zn", "Zn", "Zn", "Zn", "Zn", "Zn", "Zn", "Zn", "Zn", "Zn", "Zn", "Zn", "Zn", "Zn", "Zn", "Zn", "Zn", "Zn", "Zn", "Zn", "Zn", "Zn", "Zn", "Zn", "Zn", "Zn", "Zn", "Zn", "Zn", "Zn", "Zn", "Zn", "Zn", "Zn", "Zn", "Zn", "Zn", "Zn", "Zn", "Zn"], "positions_angstrom": [[-8.817, -2.98, 13.627], [-11.444, 1.552, 13.696], [-6.122, 1.465, 14.136], [-6.17, -1.602, 13.807], [-8.811, 3.003, 13.779], [-11.388, -1.545, 13.784], [-8.792, -0.0, 13.768], [-3.441, -0.075, 13.766], [-13.975, -0.006, 13.729], [-5.295, 0.025, 12.656], [-15.809, -0.037, 12.567], [-10.553, -0.003, 12.516], [-9.681, -1.52, 11.327], [-4.412, -1.509, 11.372], [-7.029, 3.028, 11.358], [-7.034, -3.064, 11.331], [-9.68, 1.529, 11.337], [-4.412, 1.538, 11.438], [-7.043, 0.015, 11.439], [-1.749, -0.012, 11.341], [-12.315, 0.001, 11.339], [-7.901, -1.51, 10.126], [-2.65, -1.523, 10.116], [-5.274, 3.032, 10.12], [-2.66, 1.514, 10.128], [-5.272, -3.04, 10.114], [-7.906, 1.51, 10.12], [-8.798, -3.048, 8.859], [-11.437, 1.523, 8.859], [-6.158, 1.523, 8.859], [-6.158, -1.523, 8.859], [-8.798, 3.049, 8.859], [-11.437, -1.523, 8.859], [-8.799, 0.0, 8.859], [-3.52, 0.0, 8.859], [-14.078, 0.0, 8.859], [-5.279, -0.0, 7.675], [-7.918, 4.571, 7.675], [-10.558, -0.0, 7.675], [-9.654, -1.565, 6.427], [-4.375, -1.565, 6.427], [-7.015, 3.007, 6.427], [-7.015, -3.008, 6.427], [-9.655, 1.564, 6.427], [-4.376, 1.564, 6.427], [-7.084, -0.0, 6.427], [-1.805, -0.0, 6.427], [-12.363, -0.0, 6.427], [-7.918, -1.524, 5.5], [-10.557, 3.048, 5.5], [-13.197, -1.524, 5.5], [-2.639, 1.524, 5.5], [-13.197, 1.524, 5.5], [-7.918, 1.524, 5.5], [-8.543, 1.585, 16.163], [-10.72, 2.795, 16.034], [-12.879, 1.429, 16.018], [-15.138, -0.974, 15.992], [-12.923, 3.909, 16.11], [-15.249, 1.532, 15.891], [-17.346, 0.207, 15.883], [-15.327, 4.02, 16.074], [-17.498, 2.754, 15.952], [-19.566, 1.372, 16.043], [-18.555, 4.868, 15.983], [-20.638, 3.532, 16.151], [-14.037, 6.064, 17.028], [-16.128, -0.866, 18.931], [-10.669, 4.351, 18.214], [-12.463, 2.536, 18.65], [-14.246, 0.731, 18.217], [-12.99, 4.97, 19.032], [-14.906, 3.2, 18.928], [-16.69, 1.513, 18.174], [-15.542, 5.727, 19.006], [-17.252, 4.027, 18.254], [-19.056, 2.216, 18.889], [-10.006, 1.909, 18.664], [-11.78, 0.102, 18.672], [-21.549, 2.987, 19.011], [-8.58, 2.219, 21.327], [-11.016, 2.922, 21.327], [-12.844, 1.164, 21.327], [-14.671, -0.595, 21.327], [-13.453, 3.625, 21.327], [-15.28, 1.867, 21.327], [-17.107, 0.109, 21.327], [-15.889, 4.329, 21.327], [-17.716, 2.57, 21.327], [-19.544, 0.812, 21.327], [-18.326, 5.032, 21.327], [-20.153, 3.274, 21.327], [-14.062, 6.087, 21.327], [-16.092, -0.946, 23.698], [-10.61, 4.329, 23.698], [-12.438, 2.57, 23.698], [-14.265, 0.812, 23.698], [-13.047, 5.032, 23.698], [-14.874, 3.274, 23.698], [-16.701, 1.515, 23.698], [-15.483, 5.735, 23.698], [-17.31, 3.977, 23.698], [-19.138, 2.219, 23.698], [-10.001, 1.867, 23.698], [-11.828, 0.109, 23.698], [-21.574, 2.922, 23.698]]}, "work_of_adhesion_is_capped": "The calculated work to part is larger than the metal's own work of cohesion, so the work of adhesion is the latter. The work to part is the interface's, and a margin of under about 0.1 J/m² doesn't settle which would break first.", "notes_on_the_results": {"warnings": ["The ceramic's top, from which the height is taken, is at its highest Ta, and 0.41 Å above the bare face's. Of the atoms in its outer 1 Å, 1 of 9 Ta has risen by 0.41 Å. The rest have kept their heights within 0.1 Å."]}, "run_times": ["search of a film's placings with PET-MAD (106 atoms): 97 s on 16 vCPUs (AMD EPYC).", "r²SCAN+rVV10 relaxation of a slab, 5 runs (52 to 106 atoms): 69 to 376 s each on 16 vCPUs (AMD EPYC, Intel Xeon)."]}